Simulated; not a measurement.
{"formula": "C2H7O8PSr", "space_group": "P2_1/c", "property": "relaxed structure and formation energy", "method": {"name": "r²SCAN+rVV10", "program": "dft", "known_error": "On molecular and organic crystals with hydrogen in our tests, none with a Hubbard U, it put 14 formation energies 0.1 eV per atom below their measured enthalpies, and made volumes 5% too small, on average. Its competing phases and elements may have used any of our builds. Put on one zero, their energies agreed within 0.13 meV per atom in nine of ten, but about one magnetic run in fifty ended in another state."}, "notes": ["The hull is built from a list of measured and predicted phases of these elements, in the same method. Most of those were relaxed by a learned potential and then loosely by DFT, which in a few left the potential's cell as it was.", "The formation energy leaves out zero-point energy, which matters with so much hydrogen.", "An organic compound can lie far above the hull and still keep, since its bonds change only over high barriers.", "The groups are judged by their atoms' distances, and leave out bonds to metals.", "A label such as H1 counts that element's sites, in the structure's order.", "Our list of phases has no other structure of this formula, so none was compared.", "The gap in r²SCAN+rVV10 is typically 20 to 30% too narrow, by our tests."], "values": {"formation_energy_eV_per_atom": -1.502, "energy_above_hull_meV_per_atom": 91, "cohesive_energy_eV_per_atom": 4.66, "band_gap_eV": 5.62, "gap_is_direct": false, "least_direct_gap_eV": 5.72, "density_g_per_cm3": 2.6, "volume_Å3_per_atom": 9.32, "magnetic_order": "none", "covalent_groups_of_non_metals_per_formula_unit": {"C2H3O6P": 1, "H2O": 2}, "dimensions_of_bonding": 3, "is_polar": false, "nearest_neighbours_Å": {"H–O": 0.98, "H–C": 1.1, "C–O": 1.25, "P–O": 1.5, "Sr–O": 2.55}, "neighbours": {"Sr": "9 O at 2.55 to 2.73 Å", "H1": "1 O at 1.04 Å, facing 1 O at 1.47 Å (O–H···O 177°)", "H2, H4 and H6": "1 O at 0.98 Å, facing 1 O at 1.75 to 1.82 Å (O–H···O 147 to 158°)", "H3": "1 C at 1.10 Å", "H5 and H7": "1 O at 1.00 to 1.01 Å, facing 1 O at 1.57 to 1.61 Å (O–H···O 175 to 178°)", "C1": "2 O at 1.25 and 1.27 Å (125° apart) and 1 C at 1.52 Å", "C2": "1 H at 1.10 Å, 1 O at 1.42 Å, 1 C at 1.52 Å (O–C–C 109°) and 1 P at 1.85 Å", "P": "3 O (1 at 1.50, 1 at 1.52 and 1 at 1.58 Å) and 1 C at 1.85 Å", "O1": "1 C at 1.25 Å and 2 Sr at 2.72 and 2.73 Å", "O2": "1 C at 1.27 Å and 1 Sr at 2.62 Å", "O3 and O7": "2 H at 0.98 to 1.00 Å (100 to 108° apart) and 1 Sr at 2.57 to 2.59 Å", "O4": "1 H at 1.04 Å, 1 P at 1.58 Å and 1 Sr at 2.69 Å", "O5 and O8": "1 P at 1.50 to 1.52 Å and 1 Sr at 2.55 to 2.60 Å", "O6": "1 H at 1.01 Å, 1 C at 1.42 Å and 1 Sr at 2.65 Å"}, "lowest_mixture_of_other_formulas": [{"formula": "H2O", "space_group": "R-3", "share_of_atoms": 0.474, "formation_energy_eV_per_atom": -1.067, "structure_is_from": "the Materials Project"}, {"formula": "SrHPO4", "space_group": "Pbca", "share_of_atoms": 0.368, "formation_energy_eV_per_atom": -2.655, "structure_is_from": "the Materials Project"}, {"formula": "CO2", "space_group": "Pa-3", "share_of_atoms": 0.079, "formation_energy_eV_per_atom": -1.384, "structure_is_from": "the Materials Project"}, {"formula": "C", "share_of_atoms": 0.079}], "energy_above_that_mixture_meV_per_atom": 91}, "measured": ["Measured at 298 K: a = 6.279 Å, b = 11.203 Å, c = 11.994 Å and β = 119.53° (Demadis et al., Chemistry of Materials, 2008; COD 4001240). The relaxed volume is 3.5% smaller. In the measured cell, the relaxed fractional coordinates put every atom but H within 0.13 Å of its measured place, and every H within 0.36 Å. A measured place of H is often rough, above all where it was found with X-rays, which hardly see H and put it too near the atom that it is bonded to.", "Measured: volume 9.66 Å³/atom (298 K, diffraction)."], "structure": {"cell": {"a": 6.107, "b": 11.149, "c": 11.873, "beta": 118.81}, "sites": [["Sr", "4e", 0.1445, 0.0819, 0.1915], ["H", "4e", 0.0521, 0.6468, 0.7851], ["H", "4e", 0.2269, 0.5735, 0.1702], ["H", "4e", 0.2411, 0.1292, 0.5085], ["H", "4e", 0.3238, 0.6381, 0.2968], ["H", "4e", 0.3443, 0.6301, 0.5942], ["H", "4e", 0.4327, 0.0436, 0.812], ["H", "4e", 0.4831, 0.1888, 0.7176], ["C", "4e", 0.2013, 0.195, 0.9288], ["C", "4e", 0.3547, 0.211, 0.5295], ["P", "4e", 0.359, 0.6732, 0.98], ["O", "4e", 0.1484, 0.0981, 0.9629], ["O", "4e", 0.1395, 0.2235, 0.8138], ["O", "4e", 0.2113, 0.5721, 0.2486], ["O", "4e", 0.1946, 0.5959, 0.8559], ["O", "4e", 0.2224, 0.7093, 0.4652], ["O", "4e", 0.4205, 0.2435, 0.1532], ["O", "4e", 0.4189, 0.5869, 0.6782], ["O", "4e", 0.4284, 0.6003, 0.0988]], "relaxed_in": "r²SCAN+rVV10", "before_relaxation": {"source": "a measured one from the Crystallography Open Database", "space_group": "P2_1/c", "cell": {"a": 6.279, "b": 11.203, "c": 11.994, "beta": 119.53}, "sites": [["Sr", "4e", 0.1489, 0.083, 0.1938], ["H", "4e", 0.0945, 0.6405, 0.8016], ["H", "4e", 0.177, 0.568, 0.175], ["H", "4e", 0.2599, 0.1406, 0.5138], ["H", "4e", 0.295, 0.631, 0.282], ["H", "4e", 0.363, 0.617, 0.608], ["H", "4e", 0.454, 0.047, 0.814], ["H", "4e", 0.466, 0.2038, 0.7051], ["C", "4e", 0.1982, 0.1934, 0.9288], ["C", "4e", 0.3556, 0.214, 0.5297], ["P", "4e", 0.3645, 0.6791, 0.9786], ["O", "4e", 0.137, 0.0997, 0.9612], ["O", "4e", 0.141, 0.2203, 0.8143], ["O", "4e", 0.1909, 0.5715, 0.2384], ["O", "4e", 0.2068, 0.6003, 0.8561], ["O", "4e", 0.2299, 0.7044, 0.4611], ["O", "4e", 0.4159, 0.2414, 0.1531], ["O", "4e", 0.4207, 0.5815, 0.6779], ["O", "4e", 0.4333, 0.6093, 0.0979]]}}, "notes_on_the_results": {"notes": ["DFT reaches this structure both by itself and after a learned potential has taken the relaxation's first steps. No distortion of lower symmetry was looked for, except any that an order of spins or orbitals brings, so the crystal may be unstable against one.", "Through its 9 O, Sr shares an edge with 1 Sr, and corners with 3 P. Through its 3 O, P shares corners with 3 Sr. That count leaves out C.", "The formation energy is relative to fcc Sr (ferromagnetic in r²SCAN+rVV10, unlike the real metal; the moments lower that metal by about 8 meV per Sr atom), H₂ molecules, graphite, black P (measured enthalpies usually start from red P or else from white P, which lies higher) and O₂ molecules.", "No moments survive from a start with parallel spins.", "The band gap is indirect, from Γ to a point near k = (0.5, 0.33, 0). The least direct gap lies at a point near k = (0.5, 0.43, −0.01). Here k is in the reciprocal axes of the conventional cell."]}, "run_times": {"relaxation_and_ground_state": ["The learned potential PET-MAD, first guess at the structure, which DFT may not use (76 atoms): 28 s on 4 vCPUs (AMD EPYC).", "r²SCAN+rVV10 single point, 3 runs (76 atoms): from 20 s (16 k-points, spin-polarised) to 21 s (60 k-points) on 16 vCPUs (AMD EPYC), summing to 62 s.", "r²SCAN+rVV10 relaxation, 2 runs (76 atoms): 29 s (8 k-points, 12 steps) and 38 s (16 k-points, 11 steps) on 16 vCPUs (AMD EPYC).", "r²SCAN+rVV10 single point with band energies, 4 runs (76 atoms, 16 k-points): from 16 s (bands at 9 k-points) to 55 s (bands at 64 k-points) on 16 vCPUs (AMD EPYC), summing to 2.4 min.", "Together these used 74 vCPU-minutes."]}}